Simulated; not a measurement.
{"formula": "Cs4Ag3NpBr12", "space_group": "Im-3m", "property": "magnetic ordering temperature, exchange couplings and magnons", "method": {"name": "r²SCAN linear response, with a classical Monte Carlo", "program": "The DFT code and UppASD 6.0.2", "known_error": "Our tests had too few crystals with such spins to give its error, but a weak ferromagnet's temperature can be over ten times too high."}, "notes": ["These values belong to the calculated collinear order, which may well not be the real one, and another order would have others.", "The spins are turned slightly, with all the electrons free to relax, and the energy is mapped on E = −Σ J e·e over pairs of unit vectors, so a positive J favours parallel spins.", "The response is on a k-mesh of 125 points, with 212 empty bands and a smearing of 0.1 eV.", "The response leaves out the U with which the crystal was relaxed.", "The Curie–Weiss temperature is much rougher than an ordering temperature, and can have the wrong sign where couplings compete.", "The remaining notes are on the crystal's structure and ground state.", "The ground state's moments on neptunium are the spins alone, without the orbital moments that spin–orbit coupling brings. The real moments on neptunium, and their order, may be quite different, or they may vanish.", "r²SCAN+U can choose the wrong magnetic order, or give one to a crystal that really has none."], "caution": "Some of these results are doubtful; see the notes after them.", "structure": {"cell": {"a": 11.169}, "sites": [["Cs", "8c", 0.25, 0.25, 0.25], ["Ag", "6b", 0, 0.5, 0.5], ["Np", "2a", 0, 0, 0], ["Br", "12d", 0.25, 0, 0.5], ["Br", "12e", 0.2454, 0, 0]], "relaxed_in": "r²SCAN+U (U = 1 eV on Np)", "starting_structure": "a calculated one from the Alexandria database"}, "values": {"curie_temperature_K": null}, "ground_state": {"method": "r²SCAN+U", "program": "dft", "energy_above_hull_meV_per_atom": 19, "magnetic_order": "ferromagnetic", "kind_of_order_is_decided_in_this_method": false}, "notes_on_the_results": {"notes": ["Because of the f moments of Np, none of the figures below is given as a value.", "An oxide or a halide without a gap is often a false metal, whose couplings can be far from the real crystal's.", "In this calculation it is a metal. Its spins are Np 3.00 μB, with what they induce around them. Spin–orbit coupling is left out, and the functional describes the f moments of Np badly, so what follows may be far from the truth.", "The chief couplings in meV, each with the first atom's number of such neighbours: Np–Np −0.04 (8 at 9.67 Å), −0.23 (6 at 11.17 Å).", "All of one atom's couplings add up to: Np −0.73 meV. The model fades them out between 7 and 14 Å, and each sum is of the faded ones, though the chief couplings are given whole.", "Cooled in UppASD, the model ends in a spiral or canted state, 0.61 meV per spin below this order. In that state the Np–Np pairs at 9.67 Å that are parallel in this order have a mean cosine of 0.00, and the Np–Np pairs at 11.17 Å that are parallel in this order have a mean cosine of −1.00.", "In a classical Monte Carlo (UppASD) the cooled state orders at 1.4 K, against 1.6 K in mean field. That state isn't the collinear order that was calculated. Couplings from small turns may not hold so far from the calculated order, so they suggest only that turning some spins would lower it. Many other orders have almost the same energy, and the order in which the simulated sample began may only be frozen in, so the Monte Carlo's figure is an upper bound. The Curie–Weiss temperature is −2.8 K.", "The remaining notes are on the crystal's structure and ground state.", "The magnetic order is undecided, since the lowest states are too close to rank with confidence.", "The crystal comes out as a metal with its U, which suits insulators: a U favours moments, and an order of charges or orbitals that would open a gap can be missed."]}, "run_times": {"this_property": ["r²SCAN single point (20 atoms, 3×3×3 k-mesh, spin-polarised, light settings): 49 s on 4 vCPUs (Intel Xeon).", "r²SCAN single point with exchange couplings (20 atoms, 5×5×5 k-mesh, spin-polarised): 4.2 min on 16 vCPUs (Intel Xeon).", "UppASD, classical Heisenberg Monte Carlo temperature scan with the model's ground state (1 spin and 7 couplings per cell, supercells of some thousands of spins): 27 s on 16 vCPUs (AMD EPYC).", "Together these used 78 vCPU-minutes."]}}